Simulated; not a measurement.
{"formula": "Sr2CuO2(CO3)", "space_group": "I4/m", "property": "Bader charges", "method": {"name": "r²SCAN, with Bader's analysis of the density", "program": "our DFT code", "known_error": "In our tests on over 100 crystals, our DFT code's and VASP's mean charges of an element differed by 0.01 e in the median, and by about 0.3 e at most, in perchlorates, where our DFT code's match a calculation with all the electrons."}, "notes": ["A Bader charge is not an oxidation state: in a salt it's usually smaller, and in an alloy it also counts how the atoms share the space.", "Our own script averages the atoms' charges, and gives any maximum of the density on a bond between two like atoms of a non-metal or metalloid to those atoms.", "The remaining notes are on the crystal's structure and ground state.", "r²SCAN can choose the wrong magnetic order, or give one to a crystal that really has none."], "caution": "The crystal's structure or ground state is in some doubt; see the notes after the results.", "structure": {"cell": {"a": 7.788, "c": 15.051}, "sites": [["Sr", "4e", 0, 0, 0.1284], ["Sr", "4e", 0, 0, 0.3518], ["Sr", "8g", 0, 0.5, 0.1356], ["Cu", "8f", 0.25, 0.25, 0.25], ["C", "8h", 0.2447, 0.2642, 0], ["O", "8h", 0.0783, 0.266, 0], ["O", "16i", 0.0001, 0.2499, 0.2397], ["O", "16i", 0.1744, 0.2367, 0.4258]], "relaxed_in": "r²SCAN", "starting_structure": "a calculated one from the Materials Project"}, "values": {"mean_charges_e": {"Sr": 1.63, "Cu": 1.08, "C": 2.36, "O": -1.34}, "mean_basin_volumes_Å3": {"Sr": 16.4, "Cu": 10.1, "C": 2.9, "O": 13.7}}, "ground_state": {"method": "r²SCAN", "program": "our DFT code", "energy_above_hull_meV_per_atom": 23, "magnetic_order": "antiferromagnetic"}, "notes_on_the_results": {"notes": ["The remaining notes are on the crystal's structure and ground state.", "The crystal's relaxation began in space group I-4 with 36 atoms in the primitive cell, and ended within 0.03 Å of the higher symmetry of space group I4/m.", "Without a U, the gap in r²SCAN of a compound with moments on an open d shell can be several times too narrow."]}, "run_times": {"this_property": ["Our DFT code, r²SCAN single point with Bader charges (36 atoms, 5×5×5 k-mesh, spin-polarised): 2.6 min on 16 vCPUs (AMD EPYC)."]}}